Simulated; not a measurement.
{"material": "amorphous SiO₂/largely crystalline HfO₂ with an oxide layer of In", "family": "dipole layers between amorphous silica and largely crystalline hafnia", "design": {"dopant": "In", "codopant": null, "share": 50}, "added_cations_1e14_per_cm2": {"In": 7.26}, "method": "Learned potentials made this structure. NEP89 quenched the two films, and PET-MAD relaxed them, and then, with every mass set to 25 u, melted the middle of the stack at 5000 K, held it at 3200 K for 4.5 ps, cooled it to 1400 K in 9 ps and then to 100 K, and relaxed it. r²SCAN at 500 eV (PAW, Γ point, dipole correction) then relaxed it for up to 12 steps, towards 0.12 eV/Å. Atoms tagged 0 stayed where the potentials put them, and those tagged 2 moved as one body. The undoped stacks' and crystalline oxides' values were calculated beforehand in the DFT code, with the same PAW files. A threshold shift is the vacuum step of a blank, which is the same stack with a layer of HfO₂, less this stack's.", "check_against_measurements": "This method missed its check: for six elements, differences between mean shifts were 0.32 V off, where 0.25 was allowed and predicting no change gives 0.44. That supports a large change's direction, and not its size. The other quantities are unchecked. No measured shift was compared for In.", "limits": "There is no silicon channel, gate metal or fixed charge, and the layer was put at the interface by hand. The potentials have no explicit long-range electrostatics. PET-MAD's energies favour large dipoles more than r²SCAN's do, so it probably exaggerates differences between layers. The slab's free faces can set its gap. The melt's height is fixed by an assumed volume for each oxide, which the added thickness mostly repeats.", "note": "This is one small glass. Its step scatters from glass to glass by 0.6 to 1.2 V, depending on the layer, so only the mean of many is a prediction. A state's shares are as the DFT code divides it among the atoms, and another division would give other shares.", "zero_of_the_shifts": "The blank only adds HfO₂ to HfO₂, which should shift nothing, yet its vacuum step lies 0.26 ± 0.05 V from that of the stack with no layer, for an unknown cause. So the zero of these shifts is unsure by about that much, and those from the blank were mostly more negative than the measured ones. This layer's mean shift is negative from the blank and positive from the stack with no layer, so the calculation doesn't show which way it moves a threshold.", "threshold_shift_of_all_cells_V": {"mean": -0.026, "standard_error": 0.066, "cells": 124, "mean_from_the_stack_with_no_layer": 0.25}, "r2SCAN": {"vacuum_step_hafnia_less_silica_eV": -1.628, "slab_gap_eV": 2.97, "highest_filled_state_shares": {"O": 0.95, "Si": 0.02, "Hf": 0.0, "In": 0.03}, "lowest_empty_state_shares": {"O": 0.56, "Si": 0.04, "Hf": 0.02, "In": 0.38}, "threshold_shift_V": 0.332, "largest_force_left_eV_per_angstrom": 0.113, "dopants": {"In": {"effective_coordination_number": 4.3, "oxygen_bond_angstrom": 2.097, "share_of_its_oxygens_on_Si": 0.54, "share_of_its_oxygens_on_Hf": 0.42}}, "Si_O_Si_bridges": 41, "oxygens_on_one_Si": 14, "O_O_bonds": 0}, "structure_from_the_learned_potentials": {"cell_angstrom": [10.5, 10.5, 29.0], "elements": "O O Si O O O O Si O O O Si O O O Si O Si Si O O O O O O O Si O Si Si O O O Si O O Si O Si O Si O O O O Si O O Si O Si O O O O Si O O Si O O Si Si O O Si Si O Si Si O O O O Hf O O O O O O O O O Hf Hf O Hf Hf O O Hf O Hf O O O Hf O Hf Hf O O O O O O Hf Hf O O O Hf Hf O O Hf O Hf O O Hf O O O Hf O O O O Hf Hf O Hf O O O Hf O O O O Hf Hf O O In In In In O O O O In O O O O In O O In In", "tags": "10001001100001100100101100100110101011111001100111110011100001001111001122121112221222121112211211212121222122111212121122221221111222112111212111111111111111111111", "positions_angstrom": [[6.495, 9.543, 9.819], [10.329, 9.98, 5.46], [3.38, 1.358, 6.163], [6.757, 5.049, 8.356], [0.866, 9.508, 9.958], [6.169, 8.656, 5.659], [4.841, 9.188, 7.842], [4.074, 2.085, 14.882], [5.579, 7.078, 15.35], [3.032, 5.545, 5.234], [8.821, 7.913, 5.536], [7.364, 7.682, 6.203], [7.902, 3.769, 6.388], [5.292, 7.274, 9.46], [3.821, 1.796, 10.601], [0.332, 0.782, 6.278], [10.494, 8.426, 7.568], [3.459, 2.486, 9.132], [10.331, 9.633, 8.657], [9.469, 2.91, 8.384], [8.405, 2.132, 12.552], [4.723, 3.605, 8.984], [5.325, 5.125, 10.811], [3.111, 9.924, 11.583], [10.488, 4.592, 6.679], [1.016, 7.548, 5.269], [0.256, 3.249, 9.439], [3.54, 8.05, 5.897], [9.413, 3.357, 6.823], [5.097, 6.703, 10.993], [9.956, 3.811, 16.448], [0.295, 0.471, 7.881], [1.779, 2.598, 9.35], [10.304, 8.426, 5.938], [2.778, 2.069, 15.914], [1.853, 0.997, 5.842], [1.441, 9.944, 11.385], [6.319, 7.18, 11.896], [7.895, 10.148, 10.371], [2.69, 4.962, 16.441], [9.253, 2.225, 13.944], [9.912, 2.078, 5.956], [6.963, 6.157, 5.899], [7.247, 3.552, 10.45], [0.717, 4.79, 9.132], [3.625, 4.202, 6.001], [1.872, 6.428, 7.4], [1.432, 1.056, 11.715], [6.079, 8.438, 8.695], [4.76, 3.536, 14.852], [6.045, 4.303, 9.647], [10.431, 1.045, 14.175], [3.558, 1.579, 7.77], [3.666, 2.724, 5.311], [8.024, 1.222, 10.147], [3.095, 1.112, 11.878], [8.161, 9.773, 11.917], [4.324, 0.111, 5.696], [2.386, 6.914, 5.916], [5.187, 4.408, 6.368], [7.48, 7.823, 7.802], [1.78, 6.292, 16.043], [4.714, 9.126, 6.24], [2.556, 3.998, 7.224], [2.776, 7.001, 14.93], [9.74, 4.757, 15.188], [8.388, 2.548, 10.992], [9.932, 3.71, 13.941], [6.7, 4.818, 6.745], [1.29, 4.928, 7.636], [1.565, 7.086, 17.481], [8.919, 9.499, 9.322], [6.397, 5.839, 23.701], [1.147, 8.593, 21.941], [3.073, 3.582, 18.061], [1.138, 5.865, 21.749], [5.19, 0.985, 15.399], [8.176, 1.947, 15.086], [10.228, 9.483, 16.132], [4.65, 8.595, 21.929], [4.649, 0.62, 21.744], [6.397, 0.589, 23.697], [3.616, 6.95, 11.581], [2.894, 5.84, 23.695], [9.899, 9.713, 22.238], [8.145, 1.876, 23.334], [3.121, 4.69, 19.907], [8.146, 7.125, 23.331], [1.012, 0.813, 19.613], [3.586, 1.604, 13.335], [4.682, 10.07, 18.215], [4.647, 1.878, 23.328], [4.645, 3.344, 21.938], [4.539, 0.968, 19.637], [6.325, 4.763, 20.138], [9.896, 8.278, 23.766], [6.49, 7.241, 19.829], [8.107, 0.9, 19.713], [6.394, 8.28, 23.753], [4.67, 6.161, 19.592], [4.646, 7.13, 23.322], [0.495, 1.665, 17.787], [6.394, 3.03, 23.762], [6.357, 2.036, 20.028], [1.142, 3.341, 21.938], [9.894, 5.836, 23.701], [8.152, 8.59, 21.941], [9.787, 8.892, 18.113], [9.892, 4.46, 22.231], [9.893, 3.028, 23.759], [8.135, 10.105, 18.129], [9.862, 4.794, 20.097], [8.245, 6.143, 19.589], [2.893, 4.461, 22.231], [9.778, 9.952, 20.04], [2.9, 8.28, 23.752], [2.962, 8.77, 18.36], [9.9, 0.588, 23.71], [9.816, 3.394, 18.321], [4.687, 7.591, 18.059], [2.894, 3.029, 23.758], [2.9, 9.712, 22.227], [8.152, 0.614, 21.753], [4.648, 5.865, 21.746], [10.053, 7.235, 19.373], [1.145, 1.876, 23.33], [2.901, 0.588, 23.695], [2.708, 1.996, 19.417], [6.554, 9.319, 16.401], [6.436, 9.988, 20.107], [6.395, 3.486, 18.594], [6.396, 4.461, 22.232], [8.143, 3.337, 21.938], [1.143, 7.127, 23.33], [9.8, 2.031, 19.935], [8.079, 4.696, 18.238], [8.144, 5.864, 21.749], [1.188, 5.983, 19.561], [4.867, 4.85, 17.923], [2.934, 10.022, 20.091], [1.142, 0.618, 21.749], [0.993, 8.991, 12.678], [6.403, 9.713, 22.227], [6.372, 8.778, 18.47], [2.747, 9.533, 16.376], [7.86, 2.152, 17.951], [4.559, 5.399, 15.568], [1.228, 0.613, 16.132], [9.861, 9.545, 13.984], [7.15, 0.841, 16.335], [4.776, 2.349, 18.063], [8.089, 7.529, 17.812], [0.398, 5.942, 15.272], [1.129, 9.695, 18.376], [7.583, 7.215, 15.76], [4.719, 9.215, 13.626], [8.313, 5.467, 15.123], [9.937, 3.063, 10.801], [1.152, 4.325, 18.417], [3.048, 8.076, 13.115], [8.167, 8.52, 14.279], [2.827, 7.23, 19.784], [4.641, 9.364, 15.66], [6.626, 8.811, 12.938]]}, "structure_after_r2SCAN": {"cell_angstrom": [10.5, 10.5, 29.0], "elements": "O O Si O O O O Si O O O Si O O O Si O Si Si O O O O O O O Si O Si Si O O O Si O O Si O Si O Si O O O O Si O O Si O Si O O O O Si O O Si O O Si Si O O Si Si O Si Si O O O O Hf O O O O O O O O O Hf Hf O Hf Hf O O Hf O Hf O O O Hf O Hf Hf O O O O O O Hf Hf O O O Hf Hf O O Hf O Hf O O Hf O O O Hf O O O O Hf Hf O Hf O O O Hf O O O O Hf Hf O O In In In In O O O O In O O O O In O O In In", "tags": "10001001100001100100101100100110101011111001100111110011100001001111001122121112221222121112211211212121222122111212121122221221111222112111212111111111111111111111", "positions_angstrom": [[6.485, 9.534, 9.82], [10.329, 9.98, 5.46], [3.38, 1.358, 6.163], [6.757, 5.049, 8.356], [0.85, 9.484, 9.937], [6.169, 8.656, 5.659], [4.841, 9.188, 7.842], [3.881, 2.3, 14.795], [5.39, 7.274, 15.211], [3.032, 5.545, 5.234], [8.821, 7.913, 5.536], [7.364, 7.682, 6.203], [7.902, 3.769, 6.388], [5.29, 7.262, 9.432], [3.781, 1.837, 10.588], [0.332, 0.782, 6.278], [10.494, 8.426, 7.568], [3.445, 2.509, 9.109], [10.331, 9.633, 8.657], [9.469, 2.91, 8.384], [8.298, 2.157, 12.48], [4.723, 3.605, 8.984], [5.305, 5.145, 10.807], [3.014, 9.998, 11.55], [10.488, 4.592, 6.679], [1.016, 7.548, 5.269], [0.249, 3.263, 9.43], [3.54, 8.05, 5.897], [9.413, 3.357, 6.823], [5.041, 6.718, 10.962], [9.795, 4.068, 16.279], [0.295, 0.471, 7.881], [1.766, 2.616, 9.314], [10.304, 8.426, 5.938], [2.597, 2.317, 15.842], [1.853, 0.997, 5.842], [1.349, 10.002, 11.354], [6.212, 7.233, 11.909], [7.879, 10.189, 10.324], [2.437, 5.16, 16.245], [9.142, 2.377, 13.851], [9.912, 2.078, 5.956], [6.963, 6.157, 5.899], [7.236, 3.605, 10.437], [0.705, 4.806, 9.132], [3.625, 4.202, 6.001], [1.872, 6.428, 7.4], [1.326, 1.122, 11.617], [6.079, 8.432, 8.683], [4.558, 3.75, 14.694], [6.026, 4.328, 9.638], [10.329, 1.211, 14.066], [3.558, 1.579, 7.77], [3.666, 2.724, 5.311], [7.969, 1.26, 10.072], [2.981, 1.189, 11.829], [8.152, 9.842, 11.877], [4.324, 0.111, 5.696], [2.386, 6.914, 5.916], [5.187, 4.408, 6.368], [7.48, 7.823, 7.802], [1.564, 6.512, 15.86], [4.714, 9.126, 6.24], [2.556, 3.998, 7.224], [2.614, 7.198, 14.786], [9.553, 4.973, 14.996], [8.356, 2.574, 10.928], [9.755, 3.887, 13.783], [6.7, 4.818, 6.745], [1.29, 4.928, 7.636], [1.357, 7.303, 17.296], [8.903, 9.536, 9.289], [6.16, 6.174, 23.516], [0.91, 8.928, 21.756], [2.83, 3.83, 17.862], [0.902, 6.2, 21.564], [5.001, 1.207, 15.299], [8.08, 2.107, 15.003], [10.041, 9.698, 15.996], [4.414, 8.93, 21.744], [4.413, 0.955, 21.559], [6.161, 0.924, 23.512], [3.539, 6.964, 11.493], [2.658, 6.176, 23.51], [9.663, 10.048, 22.053], [7.908, 2.211, 23.149], [2.896, 4.999, 19.716], [7.909, 7.46, 23.146], [0.791, 1.104, 19.435], [3.38, 1.729, 13.289], [4.453, 10.357, 18.035], [4.41, 2.213, 23.142], [4.409, 3.679, 21.753], [4.324, 1.262, 19.456], [6.09, 5.074, 19.946], [9.66, 8.613, 23.581], [6.256, 7.546, 19.654], [7.888, 1.211, 19.535], [6.158, 8.615, 23.568], [4.434, 6.456, 19.404], [4.41, 7.465, 23.137], [0.258, 1.922, 17.616], [6.158, 3.365, 23.577], [6.141, 2.356, 19.857], [0.906, 3.676, 21.753], [9.657, 6.171, 23.516], [7.916, 8.925, 21.756], [9.562, 9.18, 17.944], [9.655, 4.795, 22.046], [9.657, 3.363, 23.574], [7.905, 10.403, 17.945], [9.622, 5.106, 19.914], [8.021, 6.443, 19.408], [2.657, 4.796, 22.046], [9.543, 10.261, 19.858], [2.663, 8.615, 23.567], [2.733, 9.059, 18.186], [9.663, 0.923, 23.525], [9.585, 3.686, 18.151], [4.456, 7.876, 17.878], [2.658, 3.364, 23.573], [2.663, 10.048, 22.042], [7.916, 0.949, 21.568], [4.411, 6.2, 21.56], [9.841, 7.53, 19.194], [0.908, 2.212, 23.145], [2.664, 0.924, 23.51], [2.481, 2.284, 19.242], [6.338, 9.537, 16.253], [6.2, 10.312, 19.918], [6.17, 3.783, 18.417], [6.16, 4.796, 22.047], [7.906, 3.672, 21.753], [0.907, 7.462, 23.145], [9.578, 2.34, 19.767], [7.854, 5.002, 18.048], [7.907, 6.199, 21.564], [0.969, 6.27, 19.371], [4.636, 5.14, 17.721], [2.71, 10.333, 19.91], [0.906, 0.953, 21.564], [0.874, 9.094, 12.639], [6.167, 10.048, 22.042], [6.137, 9.066, 18.303], [2.531, 9.774, 16.191], [7.644, 2.452, 17.785], [4.349, 5.61, 15.432], [1.02, 0.86, 15.977], [9.711, 9.691, 13.854], [6.944, 1.064, 16.204], [4.556, 2.638, 17.906], [7.873, 7.804, 17.667], [0.192, 6.182, 15.058], [0.909, 9.965, 18.218], [7.383, 7.37, 15.649], [4.625, 9.381, 13.481], [8.108, 5.643, 14.94], [9.918, 3.06, 10.784], [0.928, 4.582, 18.278], [2.992, 8.175, 12.971], [8.012, 8.703, 14.234], [2.595, 7.536, 19.606], [4.437, 9.575, 15.502], [6.527, 8.924, 12.837]]}, "run_times": ["melt and quench of 2 cells with the learned potential PET-MAD, 64 runs (164 atoms): 2,241 to 4,167 s each on 4 vCPUs (AMD EPYC, Intel Xeon).", "r²SCAN relaxation, 127 runs (164 atoms): 98 to 1,196 s each on 16 vCPUs (AMD EPYC, Intel Xeon).", "HSE06 single point, 4 runs (164 atoms): 420 to 508 s each on 16 vCPUs (AMD EPYC)."]}